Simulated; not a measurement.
{"formula": "Zr5Fe6Al", "space_group": "Immm", "property": "electric field gradients and quadrupole couplings", "method": {"name": "r²SCAN", "program": "dft", "known_error": "In our tests on 74 crystals, none a known magnet or with a U, 83 quadrupole couplings lay typically 10% from the measured ones, but small ones can be far off, and in four salts with nearly degenerate d orbitals Fe's Mössbauer splittings were mostly 1.6 to 3 times too large."}, "notes": ["The gradients are for atoms at rest. Vzz is the tensor's principal value of largest size. A coupling is the size of eQVzz/h, for the isotope's tabulated quadrupole moment Q (Stone, IAEA, INDC(NDS)-0833, 2021). A site's number counts its element's sites in the structure's order.", "The gradients are those of the magnetic state, whose order, uneven filling of the orbitals or slight distortion can give a site a gradient or an asymmetry that the structure's symmetry forbids. Where it makes a site's atoms differ, the largest is given. An NQR line leaves out the hyperfine field of that order, which would split it.", "The remaining notes are on the crystal's structure and ground state.", "r²SCAN puts the magnetic metals Cr, Fe and Co too low in energy beside many of their compounds, so one that has been made can seem unstable, most of all where that element is among its competing phases.", "r²SCAN can give a metal moments that are too large, or that the real one lacks, and can choose the wrong order."], "caution": "Some of these results are doubtful; see the notes after them.", "values": {"sites": {"Zr1": {"Vzz_1e21_V_per_m2": 4.28, "asymmetry": 0.21, "isotope": "91Zr", "quadrupole_coupling_size_MHz": 18.2, "highest_NQR_line_MHz": 5.42}, "Zr2": {"Vzz_1e21_V_per_m2": 0.27, "asymmetry": 0.26, "isotope": "91Zr", "quadrupole_coupling_size_MHz": 1.14, "highest_NQR_line_MHz": 0.336}, "Zr3": {"Vzz_1e21_V_per_m2": 0.93, "asymmetry": 0.88, "isotope": "91Zr", "quadrupole_coupling_size_MHz": 3.96, "highest_NQR_line_MHz": 1.07}, "Fe1": {"Vzz_1e21_V_per_m2": -2.26, "asymmetry": 0.3}, "Fe2": {"Vzz_1e21_V_per_m2": 2.48, "asymmetry": 0.11}, "Al": {"Vzz_1e21_V_per_m2": 0.44, "asymmetry": 0.88, "Vzz_axis": "along b", "isotope": "27Al", "quadrupole_coupling_size_MHz": 1.54, "highest_NQR_line_MHz": 0.417}}}, "structure": {"cell": {"a": 4.498, "b": 6.372, "c": 13.695}, "sites": [["Zr", "2a", 0, 0, 0], ["Zr", "4i", 0, 0, 0.3438], ["Zr", "4j", 0.5, 0, 0.1709], ["Fe", "4h", 0, 0.2557, 0.5], ["Fe", "8l", 0, 0.2514, 0.164], ["Al", "2d", 0.5, 0, 0.5]], "relaxed_in": "r²SCAN", "starting_structure": "a guess, made by putting other elements into a known structure and scaling its cell"}, "ground_state": {"method": "r²SCAN", "program": "dft", "energy_above_hull_meV_per_atom": 196, "magnetic_order": "ferrimagnetic", "kind_of_order_is_decided_in_this_method": false}, "notes_on_the_results": {"notes": ["By Löwdin's projections, Al's p orbital along the axis of Vzz holds 0.90 electrons, and the two across it 0.93 each on average. These counts move charge from anions to cations, so they compare only between sites with like neighbours, and to about 0.03 electron. In our tests an imbalance of under 0.2 electron followed the gradient poorly.", "At Zr1, Zr2, Zr3, Fe1 and Fe2, a coarser mesh of k-points may change the gradient by up to a quarter, or by 0.04 × 10²¹ V/m² where it is small.", "Where the asymmetry is near 1, Vzz's sign and axis say little.", "The remaining notes are on the crystal's structure and ground state.", "The magnetic order is undecided, since the lowest states are too close to rank with confidence."]}, "run_times": {"this_property": ["r²SCAN single point with electric field gradients, 2 runs (12 atoms, spin-polarised): 39 s (480 k-points) and 58 s (960 k-points) on 16 vCPUs (AMD EPYC).", "r²SCAN single point (12 atoms, 480 k-points, spin-polarised): 53 s on 16 vCPUs (Intel Xeon).", "Together these used 40 vCPU-minutes."]}}